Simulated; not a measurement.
{"formula": "TlHg2Br5", "space_group": "Cmcm", "property": "electric field gradients and quadrupole couplings", "method": {"name": "r²SCAN+rVV10", "program": "dft", "known_error": "These runs use's own PAW data, which differ from the ground state's."}, "notes": ["The gradients are for atoms at rest. Vzz is the tensor's principal value of largest size. A coupling is the size of eQVzz/h, for the isotope's tabulated quadrupole moment Q (Stone, IAEA, INDC(NDS)-0833, 2021). A site's number counts its element's sites in the structure's order.", "Spin–orbit coupling is left out, which can move the gradients at and beside Tl and Hg. In our tests it moved some heavy elements' by next to nothing, and Bi's in Bi₂Se₃ by over half.", "We haven't compared a gradient at Tl and Hg with measurement, so the known error doesn't cover it.", "The remaining notes are on the crystal's structure and ground state.", "Without spin–orbit coupling, the gap in r²SCAN+rVV10 of a halide of Tl or Pb is typically about 10% too narrow."], "caution": "Some of these results are doubtful; see the notes after them.", "structure": {"cell": {"a": 5.949, "b": 11.751, "c": 14.544}, "sites": [["Tl", "4c", 0, 0.4781, 0.25], ["Hg", "8f", 0, 0.16, 0.5659], ["Br", "4c", 0, 0.7418, 0.25], ["Br", "8f", 0, 0.0409, 0.1289], ["Br", "8f", 0, 0.3488, 0.0224]], "relaxed_in": "r²SCAN+rVV10", "starting_structure": "a calculated one from the Alexandria database"}, "values": {"sites": {"Tl": {"Vzz_1e21_V_per_m2": -11.2, "asymmetry": 0.65}, "Hg": {"Vzz_1e21_V_per_m2": -35.2, "asymmetry": 0.29, "Vzz_axis": "towards a neighbouring Br", "isotope": "201Hg", "quadrupole_coupling_size_MHz": 330, "highest_NQR_line_MHz": 167}, "Br1": {"Vzz_1e21_V_per_m2": 17.4, "asymmetry": 0.91, "isotope": "79Br", "quadrupole_coupling_size_MHz": 130, "highest_NQR_line_MHz": 73.3}, "Br2": {"Vzz_1e21_V_per_m2": 37.7, "asymmetry": 0.01, "isotope": "79Br", "quadrupole_coupling_size_MHz": 281, "highest_NQR_line_MHz": 141}, "Br3": {"Vzz_1e21_V_per_m2": 32.4, "asymmetry": 0.61, "isotope": "79Br", "quadrupole_coupling_size_MHz": 242, "highest_NQR_line_MHz": 128}}}, "ground_state": {"method": "r²SCAN+rVV10", "program": "dft", "energy_above_hull_meV_per_atom": 34, "magnetic_order": "none"}, "notes_on_the_results": {"notes": ["Where the asymmetry is near 1, Vzz's sign and axis say little.", "The remaining notes are on the crystal's structure and ground state.", "The crystal's relaxation moved far from the starting structure."]}, "run_times": {"this_property": ["r²SCAN+rVV10 single point with electric field gradients (16 atoms, 80 k-points): 59 s on 4 vCPUs (Intel Xeon)."]}}